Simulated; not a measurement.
{"formula": "K2(OH)Br", "space_group": "P2_1/m", "property": "point defect", "of": {"defect": "Ce on K's site", "site_is_one_of": [["K", "2e", 0.205, 0.25, 0.3818], ["K", "2e", 0.2098, 0.25, 0.966]]}, "method": {"name": "r²SCAN supercell at one k-point, searched from several starting structures in PBEsol, corrected for its size, and set against HSE06's band edges", "program": "VASP 6.6.1, with our DFT code for the band edges and the permittivity, and pydefect 0.10.1 for the correction", "known_error": "Levels of a 4f shell weren't checked against measurement, but in r²SCAN Eu's lay 1.1 and 2.9 eV nearer the valence band, in two crystals, than an empirical model of spectra puts them; formation energies were 0.5 eV off for Schottky and Frenkel pairs, nearly all in halides, and a like calculation of neutral oxygen vacancies was 0.8 eV off."}, "notes": ["Charges from +3 to −1 were calculated, in a supercell of 50 atoms whose images lie 10.0 Å apart. There, at one mean-value k-point, away from Γ, VASP relaxed 20 defect structures with PBEsol, and then, with r²SCAN, the best at each charge that the defect held. A relaxation stops, often at its first step in the second functional, once it is predicted to gain under 4 meV more in the first or 8 meV in the second, and that gain is counted. One that runs out of steps may have up to 50 meV left. The size correction (after Kumagai and Oba) uses a static permittivity of 5.4 to 6.2 by axis.", "Each charge's spin was chosen at a k-point that splits degenerate levels, and in PBEsol unless another came close there, so a higher one may be the true one. Only the nearest neighbours are listed, so longer bonds may be left out.", "The remaining notes are on the crystal's structure and ground state.", "The gap in r²SCAN is typically 20 to 30% too narrow, by our tests."], "caution": "Some of these results are doubtful; see the notes after them.", "structure": {"cell": {"a": 6.71, "b": 4.248, "c": 8.47, "beta": 108.15}, "sites": [["K", "2e", 0.205, 0.25, 0.3818], ["K", "2e", 0.2098, 0.25, 0.966], ["O", "2e", 0.8135, 0.25, 0.8281], ["H", "2e", 0.6622, 0.25, 0.7887], ["Br", "2e", 0.6784, 0.25, 0.3]], "relaxed_in": "r²SCAN", "starting_structure": "a calculated one from the Materials Project"}, "values": {"stable_charges": null, "transition_levels": null, "formation_energy_with_fermi_level_at_valence_band_top_eV": null, "formation_energy_with_fermi_level_in_mid_gap_eV": null}, "ground_state": {"method": "r²SCAN", "program": "our DFT code", "energy_above_hull_meV_per_atom": 3, "magnetic_order": "none"}, "notes_on_the_results": {"notes": ["The band edges are HSE06's, by our DFT code, 5.2 eV apart. Aligned by the mean electrostatic potential, HSE06's valence-band top lies 0.74 eV below r²SCAN's, and its conduction-band bottom 0.17 eV above r²SCAN's, whose gap is 4.26 eV with the supercell's settings. Unless it is said below, a deep level stays put while those edges move, so its depth changes by that edge's shift.", "The defect's levels aren't settled, since at a charge of +3 and +1 a run didn't finish or didn't settle.", "The study goes on without counting those runs of the defect, so none of the numbers below is settled. That leaves no calculated state at a charge of +3, though one there may be stable. It may lie far lower, so any formation energy below may be far too high, and any charge beyond those that were calculated is a guess. As the Fermi level rises through the gap, the defect's charge goes from +2 to +1, then 0. (+2/+1) lies 3.85 eV above the valence-band top and 1.32 eV below the conduction-band bottom. (+1/0) isn't settled: at a charge of 0, a further electron may well be held like the one before it, but this method can't show by how much. It isn't known whether the defect can turn negative.", "At a charge of +2, with one unpaired electron and 96% of the atoms' spin on one Ce, it has 2 O at 2.26 Å, 2 H at 2.74 to 2.79 Å and 4 Br at 3.00 to 3.11 Å, where K had 2 O at 2.75 Å, 2 H at 2.86 Å and 4 Br at 3.33 to 3.46 Å. At a charge of +1, with two unpaired electrons and 92% of the atoms' spin on one Ce, it has 2 O at 2.34 Å, 2 H at 2.81 Å and 4 Br at 3.22 to 3.25 Å, where K had 2 O at 2.75 Å, 2 H at 2.86 Å and 4 Br at 3.33 to 3.46 Å.", "Formation energy, not settled: 3.09 eV with the Fermi level in mid-gap (−2.08 eV at the valence-band top and 6.76 eV or less at the conduction-band bottom), under the conditions of growth that favour the defect most, with chemical potentials, counted from the elements at 0 K, of −5.02 eV for Ce and 0.00 eV for K, in equilibrium with H₂ gas at 1000 K and 1 bar, solid KOH from the Materials Project and solid K₂CeO₃ (structure by analogy). Where the energy is below zero, the defect would form until it had moved the Fermi level. These energies put the crystal 3 meV per atom above its competing phases of other formulas, which is within the functional's error, so it is taken as level with them, which narrows the chemical potentials' range or fixes them.", "At a charge of +1 the defect can capture a hole from the valence-band top, which frees 3.85 eV. Its luminescence isn't settled, since its levels aren't, so these numbers are only for information. The atoms then move, by 4.6 amu^½ Å in mass-weighted distance, and give 0.97 eV to phonons, so the emission peaks at 2.88 eV. Of that relaxation, 0.42 eV is the correction for the cell's size, mostly for the ions' polarisation beyond it. The motion and its forces are only those within the cell. By the forces that set off that motion, the phonons' mean energy is 39 meV, and so the Huang–Rhys factor is 25. That makes the band 0.46 eV wide at half its height in the cold, and 0.57 eV at 300 K. The two states' parabolas cross 2.1 eV up, which is the classical barrier to capture without light. Any error in HSE06's gap passes into these energies.", "At a charge of +3 and +1 at least one starting structure didn't settle, or rearranged the whole cell, and is left out. It didn't settle on every site, so a lower one may have been missed. Where Ce has a partly filled d or f shell, its levels are less sure, since r²SCAN misplaces such a shell. Spin–orbit coupling is left out, though it is strong in the f shell of Ce."]}, "run_times": {"this_property": ["Our DFT code, r²SCAN single point (10 atoms, 36 k-points): 10 s on 4 vCPUs (Intel Xeon).", "Our DFT code, HSE06 single point with band energies (10 atoms, 30 k-points, bands at 3 k-points): 43 s on 16 vCPUs (Intel Xeon).", "Our DFT code, r²SCAN single point with band energies (10 atoms, 96 k-points, bands at 4 k-points): 13 s on 4 vCPUs (Intel Xeon).", "Our DFT code, r²SCAN DFPT Γ-point phonons, permittivity and Born charges with their ground state (10 atoms, 36 k-points, further k-points of its own for the field's response): 19 s on 16 vCPUs (AMD EPYC).", "pydefect, finite-size charge corrections, 19 runs: 1 to 4 s each on 4 vCPUs, summing to 41 s.", "Its runs, timed or not, include those on the perfect crystal, and any on an element, but not those behind its hull of competing phases."]}}